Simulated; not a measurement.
{"formula": "Mg2CdTe3", "space_group": "Cc", "property": "point defect", "of": {"defect": "Cd on Te's site", "site": ["Te", "4a", 0.3733, 0.0853, 0.122]}, "method": {"name": "r²SCAN+rVV10 supercell at one k-point, searched from several starting structures in PBEsol, corrected for its size, and set against HSE06's band edges", "program": "VASP 6.6.1, with our DFT code for the band edges and the permittivity, and pydefect 0.10.1 for the correction", "known_error": "This sort of defect wasn't checked systematically, but donors' levels deeper than 0.1 eV were 0.4 eV from measured ones on average, and anion vacancies' 0.6 eV, and localised holes were up to 0.8 eV too deep; formation energies were 0.5 eV off for Schottky and Frenkel pairs, nearly all in halides, and a like calculation of neutral oxygen vacancies was 0.8 eV off."}, "notes": ["Charges from +2 to −4 were calculated, in a supercell of 48 atoms whose images lie 12.1 Å apart. There, at one mean-value k-point, away from Γ, VASP relaxed 22 defect structures with PBEsol, and then, with r²SCAN+rVV10, the best at each charge that the defect held. A relaxation stops, often at its first step in the second functional, once it is predicted to gain under 4 meV more in the first or 8 meV in the second, and that gain is counted. One that runs out of steps may have up to 50 meV left. The size correction (after Kumagai and Oba) uses a static permittivity of 8.1 to 8.2 by axis. Of two sites it is on the one that is lowest at a charge of −4, by 0.62 eV in PBEsol. Its other charges were started only there, and on another site its levels may differ.", "The remaining notes are on the crystal's structure and ground state.", "The gap in r²SCAN+rVV10 is typically 20 to 30% too narrow, by our tests.", "With spin–orbit coupling a gap in r²SCAN+rVV10 is usually too narrow, so it needn't be nearer the real one than the gap without."], "caution": "Some of these results are doubtful; see the notes after them.", "structure": {"cell": {"a": 7.914, "b": 13.713, "c": 7.921, "beta": 109.45}, "sites": [["Mg", "4a", 0, 0.0831, 0], ["Mg", "4a", 0.0017, 0.2495, 0.5001], ["Cd", "4a", 0.0016, 0.4161, 1.0007], ["Te", "4a", 0.3733, 0.0853, 0.122], ["Te", "4a", 0.3748, 0.2524, 0.6272], ["Te", "4a", 0.3806, 0.4166, 0.1272]], "relaxed_in": "r²SCAN+rVV10", "starting_structure": "a calculated one from the Alexandria database"}, "values": {"host_band_gap_eV": 2.71, "stable_charges": [2, 1, 0, -1], "transition_levels": [{"charges": "+2/+1", "above_valence_band_eV": 1.23, "below_conduction_band_eV": 1.48}, {"charges": "+1/0", "above_valence_band_eV": 1.25, "below_conduction_band_eV": 1.46}, {"charges": "0/-1", "above_valence_band_eV": null, "below_conduction_band_eV": null}], "formation_energy_with_fermi_level_at_valence_band_top_eV": {"+2": 0.12, "+1": 1.36, "0": 2.61, "-1": 4.86, "-2": 7.65, "-3": 11.07}, "formation_energy_with_fermi_level_in_mid_gap_eV": 2.61, "growth_for_these_energies": {"favours_the_defect": "most", "chemical_potentials_from_elements_at_0_K_eV": {"Cd": 0.0, "Te": -1.03}, "in_equilibrium_with": ["elemental Cd", "solid MgTe from the Materials Project"]}, "opposite_growth": {"chemical_potentials_from_elements_at_0_K_eV": {"Cd": -0.94, "Te": -0.09}, "in_equilibrium_with": ["solid MgTe₂ from the Materials Project"], "adds_to_formation_energy_eV": 1.89}, "unpaired_electrons": {"+2": 0, "+1": 1, "0": 0, "-1": 1}, "capture_of_a_carrier": {"charge_before": 1, "captures": "electron", "zero_phonon_line_eV": 1.46, "relaxation_energy_eV": 0.97, "mean_phonon_energy_meV": 11, "huang_rhys_factor": 92.2, "classical_barrier_to_nonradiative_capture_eV": 0.06, "emission_peak_if_radiative_eV": null, "emission_width_at_300_K_eV": null}}, "ground_state": {"method": "r²SCAN+rVV10", "program": "our DFT code", "energy_above_hull_meV_per_atom": 2, "magnetic_order": "none"}, "notes_on_the_results": {"notes": ["Aligned by the mean electrostatic potential, HSE06's valence-band top lies 0.26 eV below r²SCAN+rVV10's, and its conduction-band bottom 0.06 eV above r²SCAN+rVV10's, whose gap is 2.39 eV with the supercell's settings. These values leave out spin–orbit coupling, which narrows the ground state's gap by 0.26 eV. Unless it is said below, a deep level stays put while those edges move, so its depth changes by that edge's shift.", "The level (0/−1) isn't settled, since if the localised hole comes out too deep, it comes out too near the valence band. The crossing (0/−2) doesn't depend on that, and lies 2.52 eV above the valence-band top.", "At a charge of −2, it has 2 Mg at 2.63 to 2.76 Å and 2 Cd at 2.63 to 2.79 Å, where Te had 2 Mg at 2.78 Å and 2 Cd at 2.83 Å, and lies 0.7 Å off the site, and one Cd atom has moved 1.2 Å off its site. At a charge of 0, it has 2 Mg at 2.81 to 2.90 Å and 2 Cd at 2.85 to 2.92 Å, where Te had 2 Mg at 2.78 Å and 2 Cd at 2.83 Å, and lies 0.4 Å off the site, and one Cd atom has moved 1.1 Å off its site. At a charge of +1, with one unpaired electron and 53% of the atoms' spin on two Cd, it has 2 Cd at 2.82 to 3.21 Å and 2 Mg at 2.90 to 3.34 Å, where Te had 2 Mg at 2.78 Å and 2 Cd at 2.83 Å. At a charge of +2, it has 1 Cd at 3.05 Å, 2 Mg at 3.09 Å and 3 Te at 3.38 to 3.44 Å, where Te had 2 Mg at 2.78 Å and 2 Cd at 2.83 Å (of which 1 Cd is now 5.09 Å away), and lies 1.6 Å off the site. At a charge of −1 the defect has the localised hole. 25% of its orbital is on one Cd, with 22% on another Cd, 8% on one Te and 7% on one Mg, up to 4.9 Å away. The first Cd's 3 bonds to Te, of 2.87 to 3.05 Å, shorten by between 0.02 and 0.18 Å. The Cd moves 0.27 Å relative to those neighbours.", "These energies put the crystal 2 meV per atom above its competing phases of other formulas, which is within the functional's error, so it is taken as level with them, which narrows the chemical potentials' range or fixes them.", "At a charge of +1 the defect can capture an electron from the conduction-band bottom, which frees 1.46 eV. The atoms then move, by 20.5 amu^½ Å in mass-weighted distance, and give 0.97 eV to phonons, so the emission peaks at 0.48 eV. Of that relaxation, 0.09 eV is the correction for the cell's size, mostly for the ions' polarisation beyond it. The motion and its forces are only those within the cell. By the forces that set off that motion, the phonons' mean energy is 11 meV, and so the Huang–Rhys factor is 92. That makes the band 0.24 eV wide at half its height in the cold, and 0.53 eV at 300 K. The two states' parabolas cross 0.06 eV up, which is the classical barrier to capture without light. Any error in HSE06's gap passes into these energies. Stiff modes rule the phonons' mean energy, so the Huang–Rhys factor is a lower bound. By these energies so much of what the capture frees goes to phonons that it would hardly give light, so its peak and width are only for information. In our tests in GaN, this method's emission peaks were 0.15 to 0.9 eV too low.", "It didn't settle on every site, so a lower one may have been missed.", "These numbers aren't settled, and are only for information. Counted from the valence-band top, the runs put the level (0/−1) at 2.25 eV.", "With the Fermi level at the valence-band top, the formation energy is 14.92 eV at a charge of −4. By these runs that charge is never stable, and in a larger cell the defect may not keep it.", "The size correction reaches 2.0 eV, so the energy at a charge of −3 is less sure. The charge +1 is stable by only 0.01 eV, which is within this method's error, so it may not be stable at all. Only the nearest neighbours are listed, so longer bonds may be left out. HSE06 often makes so wide a gap too narrow, by a few tenths of an eV or, in the widest, by over 2 eV, so levels may lie further from one edge or both than is given, and one just inside the true gap may be missed. The edges' error also passes into the formation energies of charged states, and of those with a shallow or localised carrier."]}, "run_times": {"this_property": ["Our DFT code, r²SCAN single point, 2 runs (12 atoms): 36 s (3×3×3 k-mesh) and 56 s (96 k-points) on 4 vCPUs (Intel Xeon Platinum 8488C).", "Our DFT code, r²SCAN single point with band energies, 3 runs (12 atoms): from 12 s (3×3×3 k-mesh, bands at 5 k-points) to 37 s (3×3×3 k-mesh, bands at 80 k-points) on 4 vCPUs (AMD EPYC), summing to 81 s.", "Our DFT code, HSE06 single point with band energies (12 atoms, 3×3×3 k-mesh, bands at 1 k-point): 86 s on 16 vCPUs (AMD EPYC).", "Our DFT code, r²SCAN DFPT Γ-point phonons, permittivity and Born charges with their ground state (12 atoms, 36 k-points, further k-points of its own for the field's response): 77 s on 16 vCPUs (AMD EPYC).", "pydefect, finite-size charge corrections, 30 runs: 2 to 3 s each on 4 vCPUs (AMD EPYC), summing to 76 s.", "Its runs, timed or not, include those on the perfect crystal, and any on an element, but not those behind its hull of competing phases."]}}